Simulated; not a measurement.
{"material": "amorphous Si₆₁La₃₉ oxynitride with 30% N", "family": "silicate glasses and oxynitrides", "design": {"base": "Si", "second": "La", "second_percent": 39, "third": null, "third_percent": 0, "fourth": null, "fourth_percent": 0, "nitrogen": 30}, "nominal_atomic_percent": {"La": 15.18, "N": 18.32, "O": 42.76, "Si": 23.74}, "method": "One cell of this glass, which learned potentials quenched from the melt and DFT then relaxed. One cell's values scatter about the glass's. Springs kept the hot anions from pairing. So fast a quench leaves more disorder than a real glass has, and the composition may really crystallise or unmix. VASP then calculated the cells in r²SCAN+rVV10 at one k-point, without spin. A cell counts as relaxed if no force is over 0.15 eV/Å. A learned potential proposes how the ions follow a strain or a field, and directions in which it slides are pinned. That can leave one cell's modulus a fifth too high. The moduli are Voigt's averages, an upper bound. Neighbours are counted within 1.32 times the cation's usual distance to its three nearest anions, and their means are over the cations. The mean bond length averages each kind of bond's median. The formation energy is from the elements' crystals and molecules, whose runs had their own cutoff and k-meshes, with no correction. The electrons' responses are plain r²SCAN's. The spectrum is of independent electrons on a finer mesh, with the empty bands raised by HSE06's shift. Tauc's line is fitted where α is 30,000 to 200,000 per cm, and no gap is given where it ends well below the cells' lowest transitions. The index is at 633 nm, from ε∞ in a finite field, with that spectrum's dispersion.", "check_against_measurements": {"summary": "Against measurements on dense films and bulk glasses of oxides and oxynitrides, this method's mean error, and its root-mean-square error in a change, were: density 1% low and 5% (45 cases); Young's modulus 18% low and 21% (29 cases); index 1% high and 3% (34 cases); dielectric constant κ 3% low and 37% (76 cases); Tauc gap 13% low and 23% (31 cases, and 1 with no value). Over amorphous materials of all sorts, they were 1% high and 2% for 50 bond lengths, and 1% high and 13% for 53 coordination numbers. No formation energy or thermal conductivity was compared.", "properties": {"density": {"bar": "met", "least_change_taken_as_resolved": "12%"}, "Young's modulus": {"bar": "missed, with an error in a change of 21% (23% among films), against a bar of 11% and 64% for predicting no change", "least_change_taken_as_resolved": "26%"}, "refractive index": {"bar": "missed, with an error in a change of 4.1% among films, against a bar of 3.5% and 19% for predicting no change", "least_change_taken_as_resolved": "7%"}, "dielectric constant κ": {"bar": "missed, with an error in a change of 37% (45% among films), against a bar of 15% and 90% for predicting no change", "least_change_taken_as_resolved": "45%"}, "Tauc gap": {"bar": "missed, with an error in a change of 23%, against a bar of 9% and 39% for predicting no change", "least_change_taken_as_resolved": "26%"}, "mean bond length": {"bar": "missed, with an error in a change of 2.7% among films, against a bar of 2% and 22% for predicting no change", "least_change_taken_as_resolved": "4%"}, "mean coordination number": {"bar": "missed, with an error in a change of 13% (15% among films), against a bar of 10% and 69% for predicting no change", "least_change_taken_as_resolved": "17%"}}}, "atoms_in_the_cell": {"La": 15, "N": 17, "O": 43, "Si": 23}, "density_g_per_cm3": 4.457, "youngs_modulus_gpa": 84.001, "mean_coordination": 5.079, "mean_bond_length_angstrom": 2.133, "formation_energy_ev_per_atom": -2.737, "static_dielectric_constant": 13.478, "refractive_index": 1.911, "tauc_gap_ev": 4.885, "bulk_modulus_gpa": 72.137, "shear_modulus_gpa": 32.162, "electronic_dielectric_constant": 3.561, "hse06_gap_between_levels_at_gamma_ev": 4.709, "failures": [], "structure_from_the_learned_potential": {"cubic_cell_side_angstrom": 11.082, "positions_angstrom": {"La": [[5.655, 9.644, 6.293], [9.915, 8.58, 10.831], [2.246, 4.819, 6.816], [9.622, 6.934, 4.571], [6.266, 4.323, 3.409], [1.718, 2.267, 9.523], [4.496, 10.037, 9.953], [1.61, 9.243, 5.746], [1.415, 10.407, 0.396], [7.453, 3.777, 10.484], [1.806, 2.855, 2.907], [7.107, 6.157, 7.414], [1.51, 5.881, 0.181], [10.164, 3.536, 5.688], [6.825, 0.84, 1.627]], "N": [[5.664, 0.945, 5.881], [1.051, 7.314, 4.023], [7.923, 6.838, 2.893], [4.095, 9.88, 1.485], [3.335, 2.261, 4.959], [0.575, 8.104, 1.252], [4.283, 6.161, 7.124], [10.955, 0.9, 10.36], [7.582, 8.999, 4.59], [10.773, 6.861, 9.381], [8.387, 10.84, 6.495], [5.269, 7.734, 0.365], [10.492, 8.773, 7.15], [7.969, 7.384, 0.101], [8.553, 1.41, 10.916], [10.657, 2.903, 1.426], [1.858, 7.457, 7.525]], "O": [[4.198, 3.846, 2.444], [9.683, 4.527, 3.545], [2.474, 0.797, 2.14], [1.076, 4.64, 4.803], [2.793, 0.428, 10.134], [2.548, 0.08, 6.584], [7.184, 9.275, 1.893], [5.409, 2.724, 0.302], [6.754, 9.949, 10.662], [1.51, 2.526, 7.038], [10.309, 0.239, 1.806], [1.654, 5.21, 2.393], [4.226, 10.918, 4.023], [11.055, 5.021, 7.336], [7.996, 3.048, 2.071], [7.727, 8.462, 7.606], [4.093, 5.184, 0.24], [5.4, 7.969, 3.082], [8.682, 5.543, 5.949], [3.029, 7.456, 2.054], [4.334, 8.708, 8.076], [8.461, 0.48, 3.675], [0.424, 4.356, 9.77], [5.708, 1.903, 3.363], [8.251, 2.421, 5.79], [3.941, 8.206, 5.365], [11.005, 1.597, 4.094], [5.477, 0.003, 8.259], [6.65, 5.207, 1.201], [2.011, 9.616, 3.192], [6.828, 2.102, 7.964], [2.651, 3.197, 0.421], [3.513, 6.839, 9.656], [10.179, 10.112, 4.362], [9.205, 5.165, 1.036], [0.875, 9.154, 9.5], [5.888, 6.128, 5.088], [3.282, 5.751, 4.613], [6.027, 5.669, 9.564], [9.305, 1.657, 8.163], [9.13, 10.308, 9.044], [8.88, 4.848, 8.903], [3.95, 2.161, 7.668]], "Si": [[7.936, 6.216, 1.324], [6.82, 8.569, 0.383], [9.447, 3.861, 2.096], [0.461, 8.03, 8.356], [1.778, 5.802, 3.889], [10.105, 1.539, 0.656], [4.736, 1.364, 4.556], [3.473, 7.346, 8.046], [4.165, 3.636, 0.85], [3.284, 10.636, 2.74], [4.895, 6.317, 10.489], [1.547, 8.097, 2.599], [8.534, 10.343, 4.835], [10.139, 0.446, 3.441], [9.433, 0.777, 9.548], [8.093, 1.448, 7.022], [4.43, 8.252, 1.795], [5.407, 1.394, 7.462], [10.464, 5.265, 8.843], [8.993, 9.506, 7.556], [4.4, 6.648, 5.474], [7.025, 8.232, 3.197], [2.781, 1.665, 6.448]]}}, "structure_relaxed_by_dft": {"cubic_cell_side_angstrom": 11.085, "positions_angstrom": {"La": [[5.65, 9.654, 6.282], [9.92, 8.566, 10.86], [2.198, 4.835, 6.877], [9.621, 6.898, 4.588], [6.254, 4.349, 3.4], [1.75, 2.239, 9.505], [4.459, 10.01, 9.949], [1.609, 9.248, 5.758], [1.384, 10.411, 0.433], [7.455, 3.763, 10.481], [1.811, 2.852, 2.925], [7.091, 6.152, 7.424], [1.528, 5.866, 0.181], [10.142, 3.525, 5.691], [6.81, 0.842, 1.607]], "N": [[5.657, 0.959, 5.904], [1.063, 7.3, 4.048], [7.946, 6.861, 2.876], [4.097, 9.878, 1.484], [3.336, 2.25, 4.941], [0.571, 8.087, 1.269], [4.257, 6.118, 7.119], [10.955, 0.905, 10.356], [7.564, 9.006, 4.593], [10.8, 6.876, 9.401], [8.387, 10.828, 6.507], [5.265, 7.744, 0.342], [10.522, 8.793, 7.18], [7.96, 7.416, 0.087], [8.549, 1.408, 10.925], [10.672, 2.932, 1.396], [1.887, 7.495, 7.541]], "O": [[4.196, 3.822, 2.444], [9.712, 4.536, 3.536], [2.475, 0.79, 2.181], [1.097, 4.604, 4.818], [2.807, 0.427, 10.214], [2.553, 0.083, 6.589], [7.162, 9.292, 1.892], [5.404, 2.722, 0.286], [6.715, 9.994, 10.669], [1.482, 2.528, 7.016], [10.318, 0.26, 1.819], [1.652, 5.207, 2.399], [4.253, 10.899, 4.034], [10.995, 5.149, 7.241], [8.004, 3.074, 2.051], [7.758, 8.431, 7.595], [4.094, 5.188, 0.26], [5.403, 7.938, 3.069], [8.613, 5.509, 5.922], [3.029, 7.444, 2.04], [4.454, 8.631, 8.09], [8.448, 0.478, 3.674], [0.585, 4.398, 9.585], [5.721, 1.897, 3.365], [8.231, 2.409, 5.796], [3.945, 8.199, 5.388], [10.981, 1.632, 4.106], [5.432, 0.013, 8.275], [6.649, 5.231, 1.192], [2.02, 9.602, 3.2], [6.808, 2.112, 7.987], [2.642, 3.202, 0.401], [3.504, 6.817, 9.66], [10.188, 10.131, 4.378], [9.213, 5.194, 1.021], [0.931, 9.165, 9.54], [5.889, 6.137, 5.093], [3.292, 5.739, 4.603], [6.017, 5.652, 9.564], [9.287, 1.643, 8.165], [9.119, 10.295, 9.064], [8.933, 4.819, 8.928], [3.926, 2.189, 7.669]], "Si": [[7.937, 6.241, 1.306], [6.813, 8.601, 0.37], [9.461, 3.882, 2.077], [0.49, 8.054, 8.386], [1.778, 5.782, 3.908], [10.107, 1.559, 0.651], [4.745, 1.359, 4.557], [3.5, 7.327, 8.047], [4.159, 3.629, 0.846], [3.298, 10.622, 2.753], [4.895, 6.315, 10.5], [1.553, 8.079, 2.614], [8.526, 10.342, 4.842], [10.128, 0.465, 3.454], [9.426, 0.769, 9.555], [8.066, 1.432, 7.028], [4.431, 8.247, 1.785], [5.385, 1.408, 7.483], [10.495, 5.306, 8.795], [9.007, 9.5, 7.566], [4.389, 6.629, 5.482], [7.027, 8.237, 3.194], [2.766, 1.676, 6.425]]}}, "run_times": ["melt and quench on the learned potential PET-MAD-S 1.6 (with VASP's single points, to correct its pressure), 6 runs (98 to 103 atoms): 6,132 to 6,411 s each on 4 vCPUs (AMD EPYC).", "r²SCAN+rVV10 relaxation in VASP, 6 runs (98 to 103 atoms): 339 to 1,360 s each on 16 vCPUs (AMD EPYC, Intel Xeon).", "r²SCAN response to a field in VASP, 4 runs (98 to 103 atoms): 1,135 to 5,298 s each on 16 vCPUs (AMD EPYC, Intel Xeon).", "r²SCAN+rVV10 force constants in VASP, 4 runs (98 to 103 atoms): 741 to 1,573 s each on 16 vCPUs (AMD EPYC, Intel Xeon).", "r²SCAN+rVV10 elastic constants in VASP, 6 runs (98 to 103 atoms): 1,161 to 1,989 s each on 16 vCPUs (AMD EPYC, Intel Xeon).", "HSE06 levels in VASP, 4 runs (98 to 103 atoms): 291 to 412 s each on 16 vCPUs (AMD EPYC).", "r²SCAN optical spectrum in VASP, 4 runs (98 to 103 atoms): 842 to 1,816 s each on 16 vCPUs (AMD EPYC, Intel Xeon).", "r²SCAN response to a field in VASP (again, by damped steps, as the Born charges had missed their sum rule) (100 atoms): 5,578 s on 16 vCPUs (AMD EPYC)."]}